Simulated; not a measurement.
{"material": "amorphous Sr₃₇Al₃₃Si₃₀ oxide", "nominal_atomic_percent": {"Al": 13.39, "O": 59.43, "Si": 12.17, "Sr": 15.01}, "how_its_cells_were_made": "The learned potential PET-MAD-S 1.6 cooled 6 melts of about 100 atoms (starting temperature 3800 to 4300 K) at 84 to 94 K/ps, with its pressure corrected to DFT's, to 45% of their starting temperature, and then to 300 K in a few ps. VASP, in r²SCAN+rVV10 without spin, then relaxed each glass's atoms and volume at 0 K. Springs kept the hot anions from pairing. So fast a quench leaves more disorder than a real glass has, and the composition may really crystallise or unmix.", "cell": "Number 2 of 6. One cell's values scatter about the glass's.", "atoms_in_the_cell": {"Al": 12, "O": 57, "Si": 12, "Sr": 15}, "structure": {"method": "A learned potential's quench, last relaxed in r²SCAN+rVV10 by our DFT code.", "cubic_cell_side_angstrom": 11.153, "positions_angstrom": {"Al": [[1.44, 3.76, 10.59], [6.15, 4.23, 7.53], [6.06, 1.43, 9.32], [4.63, 6.2, 5.76], [1.93, 1.63, 1.63], [8.48, 2.34, 6.06], [3.15, 2.59, 4.25], [6.1, 3.65, 4.54], [8.46, 2.82, 2.71], [2.95, 5.45, 8.28], [11.01, 9.32, 2.42], [1.71, 5.28, 5.34]], "O": [[11.11, 5.15, 5.09], [4.83, 2.44, 4.54], [7.49, 0.46, 9.05], [9.39, 10.17, 8.2], [2.02, 2.26, 0.04], [7.29, 8.33, 10.49], [8.89, 7.34, 1.28], [1.53, 4.87, 0.83], [9.93, 2.72, 6.95], [4.04, 5.0, 1.65], [9.87, 7.58, 7.59], [0.59, 9.24, 8.71], [5.7, 3.03, 8.68], [1.57, 5.51, 7.22], [5.72, 10.53, 3.76], [8.31, 3.55, 10.13], [2.98, 6.59, 5.37], [2.38, 1.05, 4.29], [4.88, 0.62, 8.25], [0.24, 1.54, 2.18], [3.14, 6.92, 9.12], [6.97, 3.43, 6.13], [7.35, 9.13, 2.26], [2.65, 4.06, 9.32], [2.94, 8.98, 1.0], [7.03, 9.52, 7.34], [8.03, 0.7, 6.5], [3.74, 9.48, 8.05], [10.29, 10.45, 1.2], [8.93, 2.66, 4.37], [4.52, 5.02, 7.26], [10.89, 3.87, 10.17], [3.22, 0.44, 1.65], [5.5, 5.25, 4.6], [7.34, 5.28, 8.28], [8.84, 6.06, 10.21], [3.74, 10.7, 10.35], [5.91, 1.51, 11.05], [9.94, 1.61, 11.06], [5.05, 8.0, 2.99], [6.82, 3.43, 2.92], [1.92, 5.46, 3.34], [0.5, 0.18, 5.8], [2.32, 0.67, 8.34], [2.67, 9.71, 5.28], [8.64, 1.18, 2.05], [5.53, 7.52, 6.41], [9.68, 8.8, 3.45], [6.34, 5.3, 10.8], [0.54, 7.83, 1.87], [9.9, 8.39, 10.19], [2.35, 3.58, 5.42], [7.99, 6.85, 3.65], [1.01, 10.14, 3.4], [9.41, 3.73, 1.44], [2.62, 3.04, 2.59], [5.3, 10.12, 1.24]], "Si": [[10.13, 0.88, 1.4], [10.21, 8.78, 8.6], [5.78, 9.37, 2.67], [7.92, 10.79, 7.71], [3.71, 10.32, 0.75], [2.56, 4.69, 2.1], [7.61, 5.03, 9.89], [1.61, 10.81, 4.75], [3.57, 10.9, 8.75], [8.47, 8.05, 2.73], [9.65, 3.24, 11.01], [8.64, 7.56, 10.82]], "Sr": [[5.03, 10.01, 5.99], [5.41, 7.86, 8.88], [3.46, 2.53, 7.41], [2.63, 8.02, 3.27], [5.52, 1.31, 2.36], [1.45, 7.83, 10.76], [0.12, 2.48, 4.82], [7.64, 10.66, 0.15], [7.91, 7.61, 6.03], [1.98, 8.2, 7.07], [4.6, 3.61, 10.88], [6.13, 5.94, 2.22], [10.38, 5.05, 7.53], [10.67, 5.81, 2.73], [11.14, 0.73, 8.09]]}}, "density": {"method": "The volume that VASP's r²SCAN+rVV10 gave after the learned potential's quench.", "known_error": "It was 4% from the measured density (root mean square) in 45 oxide glasses and dense films.", "g_per_cm3": 3.46}, "thermal_conductivity": {"method": "Calculated by the harmonic theory of Allen and Feldman, in r²SCAN+rVV10 without spin, by our plane-wave PAW DFT code. That relaxed the cell's atoms again at its volume, to 0.003 eV/Å, and found its force constants by perturbation theory, at 500 eV and Γ. They were interpolated to 4×4×4 wavevectors, with the long-ranged forces of the Born charges. A mode's diffusivity sums its couplings to the others by the heat flux, and we gave that sum's delta function a Gaussian's standard deviation of 1.3 meV, which is four spacings of the lower half of the modes. The modes have Bose–Einstein statistics, and the structure is frozen at every temperature. Anharmonicity, the long free paths of sound waves, any electrons' heat and a film's interfaces are left out.", "known_error": "It usually reads low, and it failed its check on films. For about 55 bulk oxide glasses at room temperature, it gave a median 0.8 of the measured value, and 0.65 to 1.1 for eight in ten. About a quarter of those were measured as diffusivities, which we multiplied by our own heat capacities. For 19 oxide and nitride films the median was 0.8 too, but that range was 0.5 to 1.6, and it predicted the changes between one laboratory's films no better than assuming none. In–Zn and In–Ga–Zn oxides read 0.45 to 0.75, and no oxide of Hf or Zr could be checked. Other temperatures are nearly unchecked, and the cold values can be much lower still, as Si₃N₄'s was at 100 K.", "at_300_k_w_per_m_k": 0.685, "along_x_y_and_z_at_300_k_w_per_m_k": [0.707, 0.645, 0.703], "by_temperature_w_per_m_k": {"100 K": 0.382, "150 K": 0.505, "200 K": 0.587, "250 K": 0.644, "300 K": 0.685, "400 K": 0.739, "500 K": 0.771, "600 K": 0.792}}, "dielectric_response": {"method": "Perturbation theory in r²SCAN+rVV10 by our DFT code, on a shifted 2×2×2 mesh, with the ions' part from the harmonic modes at Γ. One soft mode can dominate that part in a cell.", "known_error": "These weren't themselves checked against measurements. In 356 oxide cells both constants were a median 2% above those of a method in VASP, whose static constant erred by about 25% against measured oxides. That one was 1.6 to 1.8 times too high for five of nine films with much La or Zr, and only 0.4 to 0.6 of the four highest measured constants, those of Nb₂O₅, SrTa₂O₆, LaLuO₃ and a bismuth borate.", "electronic_dielectric_constant": 2.68, "static_dielectric_constant": 8.31, "mean_born_charges_e": {"Al": 2.55, "O": -1.81, "Si": 3.03, "Sr": 2.4}}, "run_times": ["r²SCAN+rVV10 relaxation, perturbation theory with a field and Allen–Feldman sums in our DFT code (96 atoms): 577 s on 16 vCPUs (AMD EPYC)."]}